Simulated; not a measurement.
{"step": "cyclo[CH(SiCl2)CHCHCHCH]* → cyclo[CH(SiCl)CHCHCHCH]* + Cl*", "face": "NiSi(111)", "about": "Part of a network of reactions for the thermal atomic layer deposition of NiSi on itself. The slab was cut from the crystal at rev-vdW-DF2's lattice (a = 5.156, b = 3.364, c = 5.600 Å), and is 8.2 Å thick, with its lowest 57% of atoms held and Ni and Si outermost. In rev-vdW-DF2 it had the lowest surface energy, by only 1 to 3%, of 39 endings of 9 low-index faces that aren't polar, each in its smallest cell, at chemical potentials midway between those of the film's equilibria with its two neighbouring solids. In rev-vdW-DF2's tests of this slab with Cl, CO and an adatom, a finer k-mesh than the energies' moved an energy of adsorption by up to 0.01 eV (0.8%), a wider cell (where the site was the same) by 0.009 eV (0.7%), and more held layers by 0.03 eV (2.3%), where the percentages are of those energies' mean size.", "method": "Plane-wave PAW DFT in our DFT code. rev-vdW-DF2 made the structures and vibrations, from starts that learned potentials proposed, and r²SCAN+rVV10, optB88-vdW and RPBE are single points on those structures. optB88-vdW is close kin to rev-vdW-DF2, so their agreement shows little, and RPBE has no dispersion, so it binds large fragments too weakly. A star marks what is adsorbed. Each fragment is alone in its cell on a clean face, where a film that grows is crowded and rough. Energies are electronic, with no zero-point energy unless they say so. The slab is Ni42Si48, with its lowest 51 atoms held, in a cell of 1.16 nm² by 25 Å, with a dipole correction. Its k-mesh is 2×2 shifted for structures and 3×3 shifted for energies, which are extrapolated from a Gaussian smearing of 0.2 eV. Each energy had a search for lower electronic states. rev-vdW-DF2's also tested for a magnet, and the other methods have spin only where it found one. Wavenumbers are with the slab held still, so by the reduced mass the stretch of a bond to one of its atoms is too low, by up to about half where that atom is much the lighter. Reactants and products are each at their lowest found, and apart, from runs that aren't among those timed here. Atoms count as bonded within 1.22 times the sum of their covalent radii plus 0.1 Å, and hollows of different stacking aren't told apart.", "search": "The learned potential PET-MAD began 18 scans and 40 guesses with the bonds half made, and refined the lowest, which it also tried at 24 other places. Another learned potential climbed from 32 copies of the lowest tops. DFT tried 2 of the lowest paths, and a lower one may exist. Moves between sites and conformers are taken to be faster than the step. One calculator jumped between all these structures, which is the likely cause of any warning on its trajectory's energy.", "known_errors": ["Against 15 barriers of small molecules on Ru, Rh, Ir and NiAl, derived from measurements (three are those of functionals that match molecular beams, one of them RPBE), the mean absolute error was 0.41 eV (46% of the mean size) in rev-vdW-DF2, 0.50 (55%) in r²SCAN+rVV10, 0.35 (39%) in optB88-vdW and 0.16 (18%) in RPBE. On average rev-vdW-DF2 put the 7 from the gas 0.56 eV (77%) too low, the 5 splittings on the surface 0.29 eV (31%) too low and the 3 recombinations 0.28 eV (22%) too high. In rev-vdW-DF2, 29 differences between them of over 0.2 eV (0.87 on average) were 58% off, and 86% had the right sign. So rev-vdW-DF2 missed our pass mark (0.2 eV and 25%, with differences under 50% off and 85% right in sign). RPBE met it. Trends between faces are barely tested. No measured case had a halogen, a precursor or a large ligand, or was on Mo or a silicide.", "A random 162 steps were searched again on PET-MAD alone, about three times as hard and from another seed. In rev-vdW-DF2 its top was over 0.1 eV lower (about 14% of a typical barrier) in 24, and that much higher in 11. Only 10 of the lower ones were converged saddles that lead to the products, and those were at most 0.5 eV lower.", "As a test of the program alone, VASP made r²SCAN+rVV10 single points on the same structures for 1099 steps of smaller fragments without spin. Its barriers differed from our DFT code's by a mean 0.004 eV (0.6% of their mean size), and by at most 0.03."], "outcome": "The top is a saddle that was converged on DFT's forces, with a negative curvature along its mode. DFT relaxations from its two sides gave the structures before and after it. Those could stop at 0.05 eV/Å, so either may be a shelf and no true minimum.", "top_above_the_reactants_eV": {"rev-vdW-DF2": 0.24, "r²SCAN+rVV10": 0.3, "optB88-vdW": 0.05, "RPBE": -0.08, "range": "0.38 eV, 227% of their mean size (0.25 eV without RPBE)"}, "reaction_energy_eV": {"rev-vdW-DF2": -0.25, "r²SCAN+rVV10": -0.31, "optB88-vdW": -0.27, "RPBE": -0.38, "range": "0.13 eV, 43% of their mean size (0.06 eV without RPBE)", "signs": "agree"}, "rates": {"about": "By transition-state theory, at kT/h over the highest in free energy of the top and the two sides, with no tunnelling, diffusion or count of equivalent paths. Where two fragments meet, a constant is per site, and is to be multiplied by both coverages. The adsorbate's atoms vibrate harmonically on a rigid slab, with imaginary modes and those under 50 cm⁻¹ raised to that, which understates the entropy of what is loosely bound.", "°C": [200, 300, 400], "forward": {"rev-vdW-DF2_zero_point_change_to_the_top_eV": 0.0, "rev-vdW-DF2_prefactor_over_the_top_at_300_°C_per_s": "2.3e+13", "log10_rate_constant_per_s": {"rev-vdW-DF2": [10.8, 11.3, 11.6], "r²SCAN+rVV10": [10.1, 10.7, 11.1], "optB88-vdW": [12.7, 12.9, 13.0], "RPBE": [13.0, 13.1, 13.1], "range": [2.9, 2.4, 2.0], "range_without_RPBE": [2.6, 2.2, 1.9]}}, "backward": {"rev-vdW-DF2_zero_point_change_to_the_top_eV": 0.01, "rev-vdW-DF2_prefactor_over_the_top_at_300_°C_per_s": "2.4e+13", "log10_rate_constant_per_s": {"rev-vdW-DF2": [8.1, 9.1, 9.8], "r²SCAN+rVV10": [6.8, 8.0, 8.8], "optB88-vdW": [9.8, 10.5, 10.9], "RPBE": [8.9, 9.7, 10.3], "range": [3.0, 2.5, 2.1], "range_without_RPBE": [3.0, 2.5, 2.1]}}}, "in_rev-vdW-DF2": {"apart": {"cyclo[CH(SiCl2)CHCHCHCH]*": "Si to 1 Ni and 1 Si; Cl to 1 Si; C to 1 Ni; C to 1 Si (×3)", "Cl*": "Cl to 1 Si", "cyclo[CH(SiCl)CHCHCHCH]*": "Si to 1 Ni and 2 Si; C to 1 Si (×3); C to 1 Ni"}, "along_the_path": {"before": {"eV_against_the_top_on_the_structures_mesh": -0.11, "parting_Si2–Cl3_Å": 2.35, "bonded": "Si to 1 Ni; Cl to 1 Si; C to 1 Si (×2)"}, "top": {"eV_against_the_top_on_the_structures_mesh": 0.0, "parting_Si2–Cl3_Å": 3.17, "bonded": "Si to 1 Ni; Cl to 1 Si; C to 1 Si (×2)"}, "after": {"eV_against_the_top_on_the_structures_mesh": -0.16, "parting_Si2–Cl3_Å": 3.78, "bonded": "Si to 1 Ni and 1 Si; Cl to 1 Si; C to 1 Si (×2)"}}, "at_the_top": {"bonds_to_the_slab_Å": {"Si2–Ni(s)": [2.13], "Cl3–Si(s)": [2.15], "C10–Si(s)": [1.96], "C12–Si(s)": [1.99]}, "own_bonds_Å": {"Cl1–Si2": 2.07, "Si2–C4": 1.91, "C4–C6": 1.5, "C6–C8": 1.34, "C8–C10": 1.49, "C4–C12": 1.55, "C10–C12": 1.57}, "bader_charge_e": -1.47, "bader_charges_e": {"Cl1": -0.74, "Si2": 1.69, "Cl3": -0.74, "C4": -0.64, "C6": -0.05, "C8": -0.04, "C10": -0.57, "C12": -0.55}, "work_function_eV": {"clean": 4.92, "with_it": 4.58}, "d_band_centre_of_the_bonded_atoms_when_clean_eV": -2.02, "largest_move_of_a_slab_atom_Å": 0.35, "wavenumbers_cm-1": "39i 55 70 83 94 103 141 179 216 278 289 325 379 484 537 616 650 724 729 769 840 900 930 985 998 1005 1035 1077 1097 1137 1200 1217 1313 1582 2905 2907 2962 3081 3108", "structure_Å": "Cl1 0.00 0.00 3.16; Si2 -1.56 -0.34 1.85; Cl3 -2.82 2.55 2.15; C4 -2.98 -1.19 2.79; H5 -3.26 -0.48 3.60; C6 -2.58 -2.54 3.33; H7 -1.76 -2.67 4.04; C8 -3.33 -3.52 2.82; H9 -3.21 -4.58 3.05; C10 -4.33 -3.04 1.82; H11 -5.37 -3.34 2.07; C12 -4.15 -1.48 1.82; H13 -5.08 -0.99 2.16; Ni(s) -1.65 0.08 -0.24; Si(s) -2.30 2.34 0.08; Si(s) -3.96 -3.82 0.06; Si(s) -3.80 -0.84 -0.03"}}, "notes": ["In RPBE the top lies below the reactants or the products, so the barrier is only the rise to the higher of those."], "run_times": ["a search for a fragment's poses with the learned potential PET-MAD (103 atoms): 976 s on 16 vCPUs (AMD EPYC).", "a search for a step's saddles with the learned potential PET-MAD (103 atoms): 898 s on 16 vCPUs (AMD EPYC).", "rev-vdW-DF2 search for a saddle and its ends in our DFT code, with the learned potential PET-MAD choosing the steps, 2 runs (103 atoms): 625 to 811 s each on 16 vCPUs (AMD EPYC).", "rev-vdW-DF2 relaxation of a slab in our DFT code (90 atoms): 40 s on 16 vCPUs (AMD EPYC).", "rev-vdW-DF2 single point on a slab in our DFT code, with a search for lower electronic states, 3 runs (90 to 103 atoms): 27 to 350 s each on 16 vCPUs (AMD EPYC).", "r²SCAN+rVV10 single point on a slab in our DFT code, with a search for lower electronic states, 2 runs (90 to 103 atoms): 126 to 204 s each on 16 vCPUs (AMD EPYC).", "optB88-vdW single point on a slab in our DFT code, with a search for lower electronic states, 2 runs (90 to 103 atoms): 44 to 83 s each on 16 vCPUs (AMD EPYC).", "RPBE single point on a slab in our DFT code, with a search for lower electronic states, 2 runs (90 to 103 atoms): 29 to 64 s each on 16 vCPUs (AMD EPYC).", "searches for saddles and their ends with a learned potential, and not DFT (103 atoms): 20 s on one shared H100.", "rev-vdW-DF2 force constants of an adsorbate by finite differences in our DFT code, 3 runs (103 atoms): 541 to 758 s each on 16 vCPUs (AMD EPYC)."]}